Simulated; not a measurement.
{"formula": "MgZn7O8", "space_group": "P3m1", "property": "point defect", "of": {"defect": "Li on Zn's site", "site": ["Zn", "1b", "1/3", "2/3", 0.4987]}, "method": {"name": "HSE06 supercell at one k-point, with the atoms held where r²SCAN left them after a search in PBEsol, and corrected for its size", "program": "VASP 6.6.1, with our DFT code for the band gap and the permittivities, and pydefect 0.10.1 for the correction", "known_error": "Only two deep acceptors' levels were checked, which were 0.06 and 0.13 eV deeper than measured; it binds localised holes less deeply than our study in r²SCAN, by up to 2 eV in the widest gaps."}, "notes": ["Only the nearest neighbours are listed, so longer bonds may be left out.", "The remaining notes are on the crystal's structure and ground state.", "The gap of an oxide of Zn, Cd, In or tetravalent Sn in r²SCAN is often half the real one."], "caution": "Some of these results are doubtful; see the notes after them.", "values": {"host_band_gap_eV": 2.82, "stable_charges": [0, -1], "further_charges_may_be_stable": true, "transition_levels": [{"charges": "0/-1", "above_valence_band_eV": null, "below_conduction_band_eV": null}]}, "structure": {"cell": {"a": 6.478, "c": 5.199}, "sites": [["Mg", "1a", 0, 0, 0], ["Zn", "1b", "1/3", "2/3", 0.4987], ["Zn", "3d", 0.5007, 0.4993, 0.998], ["Zn", "3d", 0.8332, 0.1668, 0.5005], ["O", "1a", 0, 0, 0.3792], ["O", "1b", "1/3", "2/3", 0.8799], ["O", "3d", 0.5001, 0.4999, 0.3796], ["O", "3d", 0.8342, 0.1658, 0.8809]], "relaxed_in": "r²SCAN", "starting_structure": "a calculated one from the Materials Project"}, "ground_state": {"method": "r²SCAN", "program": "our DFT code", "energy_above_hull_meV_per_atom": 12, "magnetic_order": "none"}, "notes_on_the_results": {"notes": ["Charges from +1 to −1 were calculated, in a supercell of 96 atoms whose images lie 10.4 Å apart. There, at one mean-value k-point, away from Γ, VASP relaxed ten defect structures with PBEsol, and then, with r²SCAN, the best at each charge that the defect held. A relaxation stops, often at its first step in the second functional, once it is predicted to gain under 4 meV more in the first or 8 meV in the second, and that gain is counted. One that runs out of steps may have up to 50 meV left. The size correction (after Kumagai and Oba) uses a static permittivity of 8.2 to 9.1 by axis. Of three sites it is on the one that is lowest at a charge of −1, by 0.02 and 0.02 eV in PBEsol. Its other charges were started only there, and on another site its levels may differ.", "VASP then ran HSE06 on three of the defect's structures and on the perfect cell, with the atoms held. Those are the states that were stable in r²SCAN or might become so, and the hybrid hasn't tested any other charge. The valence-band top is the perfect cell's highest level, moved by r²SCAN's step from its k-point to the true top, and the gap of 2.8 eV is HSE06's by our DFT code.", "As the Fermi level rises through the gap, the defect's charge goes from 0 to −1. (0/−1) isn't settled: at a charge of 0, the study in r²SCAN, with self-interaction taken out, traps its hole, and the hybrid binds it less than that study does, and by under 0.6 eV if at all, on a structure from that study. Whatever that state's energy, the charges +1 and −1 cross 0.11 eV above the valence-band top and 2.71 eV below the conduction-band bottom, so the acceptor level is at least that deep. It isn't known whether the defect can turn positive.", "Counting from the valence-band top, the study from r²SCAN's energies, in the same gap, has (0/−1) at 0.54 eV. That study's energy at a charge of 0 isn't plain r²SCAN's, whose self-interaction tends to spread a carrier. The trapped hole's energy is taken from its orbital, as calculated in the same structure without that carrier.", "At a charge of −1, it has 4 O at 1.97 Å, where Zn had 4 O at 1.97 Å.", "At a charge of +1, HSE06 leaves a force of 1.0 eV/Å, net of any in the perfect cell, on an atom of a localised state that misses being stable by 0.03 eV, so that state might gain up to some tenths of an eV by relaxing. With self-interaction taken out, the study in r²SCAN traps a hole 0.54 eV from the valence-band top, at a charge of 0. Methods can differ by half an eV or more on such a carrier, even on one structure.", "These further numbers aren't settled. A state at a charge of 0 isn't counted, since a carrier is bound less than in r²SCAN with its self-interaction taken out. If it is counted, then by HSE06's own states, at +1, 0 and −1, (0/−1) lies 0.25 eV above the valence-band top.", "No starting structure put a second hole into the first one's distortion, so a state with two may lie lower than any here, which would deepen its level or add one.", "HSE06 often makes so wide a gap too narrow, by a few tenths of an eV or, in the widest, by over 2 eV, so levels may lie further from one edge or both than is given, and one just inside the true gap may be missed."]}, "run_times": {"this_property": ["Our DFT code, r²SCAN single point (16 atoms, 60 k-points): 10 s on 4 vCPUs (Intel Xeon 6975P-C).", "Our DFT code, HSE06 single point (16 atoms, 60 k-points): 25 s on 16 vCPUs (AMD EPYC).", "Our DFT code, r²SCAN single point with band energies (16 atoms, 150 k-points, bands at 4 k-points): 10 s on 4 vCPUs (AMD EPYC).", "Our DFT code, r²SCAN DFPT Γ-point phonons, permittivity and Born charges with their ground state (16 atoms, 150 k-points, further k-points of its own for the field's response): 1.8 min on 16 vCPUs (Intel Xeon).", "pydefect, finite-size charge corrections, 14 runs: 2 to 5 s each on 4 vCPUs (AMD EPYC), summing to 46 s.", "Its runs, timed or not, include those on the perfect crystal, and the semilocal search for the defect's structures."]}}